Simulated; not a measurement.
{"material": "amorphous Ba₂La₂O₅ on GaN", "family": "amorphous insulators on GaN and silicon carbide", "design": {"channel": "GaN", "host": "Ba", "guest": "La", "share": 0.5, "nitrogen": 0}, "what": "one periodic stack of amorphous Ba₂La₂O₅ and GaN(0001), with two interfaces", "formula": "Ba20Ga120La20H18N120O59", "method": "Quenched from the melt with the learned potential PET-MAD, and partly relaxed in r²SCAN with the channel's inner planes held. The barriers use this stack's line-up, HSE06 edges for the channel, and dielectric-dependent PBE0 edges for the vibrating glass. The channel is two mirrored halves, whose backs are capped with hydrogen and face each other across a gap.", "check_against_measurements": {"summary": "Barriers for holes were compared with 18 photoemission values from three groups, mostly of simple oxides on GaN. A change of insulator within one group's values was 0.63 eV off, against 1.03 eV for predicting no change, but among the metal oxides alone it was hardly better than predicting no change. Barriers for electrons failed the same check (1.6 eV off, no better than no change), and oxynitrides, the interface's own dipole and the other properties are unchecked.", "properties": {"barrier for holes": {"bar": "missed, with an error in a change of 0.63 eV, where 0.5 was allowed and predicting no change gives 1.03", "least_change_taken_as_resolved": "0.65 eV"}}, "failed": {"barrier for electrons": "an error in a change of 1.63 eV, against a bar of 0.50 and 1.60 for predicting no change"}}, "known_limit": "Against 12 measured cases on GaN and SiC, ten of this method's conduction edges were within about 0.8 eV, as often high as low. MgO's was about 3 eV too low, and that of an oxide of Al and Ti 1.5 eV too high. So a change in the barrier for electrons between insulators was no better than predicting none.", "caveats": ["By our own rule, a cell is partly crystallised if its cations' strongest Bragg peak is over half a perfect crystal's. Glassy ones have 0.15 to 0.4 of it, and some lie between.", "The hybrid's gaps of these glasses can miss those of real films by about 2 eV either way. Silica's is 9.9 eV against a measured 8.9 (Afanas'ev and Stesmans, 2000), and MgO's barriers on GaN are 2.3 eV for holes and 0.1 for electrons, against a measured 1.2 and 2.8 (Supardan and colleagues, 2019)."], "against_photoemission": "This very pair wasn't compared. In the check's La₂O₃ on GaN, the barrier for holes is 0.97 eV below one group's measured value. This design may miss by another amount.", "quench_ps": 13.8, "partly_crystallised": false, "strongest_bragg_peak_of_the_cations": 0.337, "barriers_ev": {"electrons": 0.982, "holes": 0.108}, "r2scan_gap_at_one_k_point_ev": 1.982, "largest_force_left_ev_angstrom": 0.133, "structure_from_learned_potential": {"lattice_angstrom": [[9.567, 5.524, 0.0], [-9.567, 5.524, 0.0], [0.0, 0.0, 50.369]], "sites_fractional": [["Ga", 0.0035, 0.5022, 0.5459], ["Ga", 0.1789, 0.8326, 0.5566], ["Ga", 0.9974, 0.0015, 0.558], ["Ga", 0.1717, 0.3338, 0.5477], ["Ga", 0.321, 0.6497, 0.5572], ["Ga", 0.3333, 0.162, 0.5598], ["Ga", 0.5047, 0.4958, 0.5589], ["Ga", 0.6586, 0.8202, 0.5596], ["Ga", 0.509, 0.999, 0.5582], ["Ga", 0.6723, 0.338, 0.5592], ["Ga", 0.848, 0.6744, 0.5586], ["Ga", 0.8386, 0.1777, 0.5564], ["N", 0.1699, 0.6665, 0.5415], ["N", 0.3425, 0.0023, 0.5448], ["N", 0.1675, 0.1642, 0.5443], ["N", 0.3411, 0.4978, 0.5429], ["N", 0.4928, 0.8217, 0.5457], ["N", 0.5008, 0.3283, 0.5457], ["N", 0.6735, 0.6633, 0.5455], ["N", 0.827, 0.9989, 0.5459], ["N", 0.6701, 0.1716, 0.5445], ["N", 0.8359, 0.5027, 0.5436], ["N", 0.0114, 0.8409, 0.5448], ["N", 0.0059, 0.3355, 0.5412], ["Ga", 0.1703, 0.6702, 0.5033], ["Ga", 0.3356, 0.0012, 0.5061], ["Ga", 0.1671, 0.1627, 0.5048], ["Ga", 0.3376, 0.5029, 0.5042], ["Ga", 0.5, 0.8326, 0.5064], ["Ga", 0.4996, 0.3322, 0.5066], ["Ga", 0.6675, 0.6667, 0.5064], ["Ga", 0.8316, 0.9987, 0.5065], ["Ga", 0.666, 0.1673, 0.5059], ["Ga", 0.8293, 0.5002, 0.5044], ["Ga", 0.0014, 0.834, 0.506], ["Ga", 0.9986, 0.3309, 0.5024], ["N", 0.0, 0.5, 0.4928], ["N", 0.1667, 0.8333, 0.4928], ["N", 0.0, 0.0, 0.4928], ["N", 0.1667, 0.3333, 0.4928], ["N", 0.3333, 0.6667, 0.4928], ["N", 0.3333, 0.1667, 0.4928], ["N", 0.5, 0.5, 0.4928], ["N", 0.6667, 0.8333, 0.4928], ["N", 0.5, 0.0, 0.4928], ["N", 0.6667, 0.3333, 0.4928], ["N", 0.8333, 0.6667, 0.4928], ["N", 0.8333, 0.1667, 0.4928], ["Ga", 0.0, 0.5, 0.4539], ["Ga", 0.1667, 0.8333, 0.4539], ["Ga", 0.0, 0.0, 0.4539], ["Ga", 0.1667, 0.3333, 0.4539], ["Ga", 0.3333, 0.6667, 0.4539], ["Ga", 0.3333, 0.1667, 0.4539], ["Ga", 0.5, 0.5, 0.4539], ["Ga", 0.6667, 0.8333, 0.4539], ["Ga", 0.5, 0.0, 0.4539], ["Ga", 0.6667, 0.3333, 0.4539], ["Ga", 0.8333, 0.6667, 0.4539], ["Ga", 0.8333, 0.1667, 0.4539], ["N", 0.1667, 0.6667, 0.4412], ["N", 0.3333, 1.0, 0.4412], ["N", 0.1667, 0.1667, 0.4412], ["N", 0.3333, 0.5, 0.4412], ["N", 0.5, 0.8333, 0.4412], ["N", 0.5, 0.3333, 0.4412], ["N", 0.6667, 0.6667, 0.4412], ["N", 0.8333, 1.0, 0.4412], ["N", 0.6667, 0.1667, 0.4412], ["N", 0.8333, 0.5, 0.4412], ["N", 0.0, 0.8333, 0.4412], ["N", 1.0, 0.3333, 0.4412], ["Ga", 0.1667, 0.6667, 0.4024], ["Ga", 0.3333, 1.0, 0.4024], ["Ga", 0.1667, 0.1667, 0.4024], ["Ga", 0.3333, 0.5, 0.4024], ["Ga", 0.5, 0.8333, 0.4024], ["Ga", 0.5, 0.3333, 0.4024], ["Ga", 0.6667, 0.6667, 0.4024], ["Ga", 0.8333, 1.0, 0.4024], ["Ga", 0.6667, 0.1667, 0.4024], ["Ga", 0.8333, 0.5, 0.4024], ["Ga", 0.0, 0.8333, 0.4024], ["Ga", 1.0, 0.3333, 0.4024], ["N", 0.0, 0.5, 0.3896], ["N", 0.1667, 0.8333, 0.3896], ["N", 0.0, 0.0, 0.3896], ["N", 0.1667, 0.3333, 0.3896], ["N", 0.3333, 0.6667, 0.3896], ["N", 0.3333, 0.1667, 0.3896], ["N", 0.5, 0.5, 0.3896], ["N", 0.6667, 0.8333, 0.3896], ["N", 0.5, 0.0, 0.3896], ["N", 0.6667, 0.3333, 0.3896], ["N", 0.8333, 0.6667, 0.3896], ["N", 0.8333, 0.1667, 0.3896], ["Ga", 0.0, 0.5, 0.3508], ["Ga", 0.1667, 0.8333, 0.3508], ["Ga", 0.0, 0.0, 0.3508], ["Ga", 0.1667, 0.3333, 0.3508], ["Ga", 0.3333, 0.6667, 0.3508], ["Ga", 0.3333, 0.1667, 0.3508], ["Ga", 0.5, 0.5, 0.3508], ["Ga", 0.6667, 0.8333, 0.3508], ["Ga", 0.5, 0.0, 0.3508], ["Ga", 0.6667, 0.3333, 0.3508], ["Ga", 0.8333, 0.6667, 0.3508], ["Ga", 0.8333, 0.1667, 0.3508], ["N", 0.1667, 0.6667, 0.3381], ["N", 0.3333, 1.0, 0.3381], ["N", 0.1667, 0.1667, 0.3381], ["N", 0.3333, 0.5, 0.3381], ["N", 0.5, 0.8333, 0.3381], ["N", 0.5, 0.3333, 0.3381], ["N", 0.6667, 0.6667, 0.3381], ["N", 0.8333, 1.0, 0.3381], ["N", 0.6667, 0.1667, 0.3381], ["N", 0.8333, 0.5, 0.3381], ["N", 0.0, 0.8333, 0.3381], ["N", 1.0, 0.3333, 0.3381], ["H", 0.3333, 1.0, 0.3178], ["H", 0.1667, 0.1667, 0.3178], ["H", 0.3333, 0.5, 0.3178], ["H", 0.5, 0.8333, 0.3178], ["H", 0.6667, 0.6667, 0.3178], ["H", 0.6667, 0.1667, 0.3178], ["H", 0.8333, 0.5, 0.3178], ["H", 0.0, 0.8333, 0.3178], ["H", 1.0, 0.3333, 0.3178], ["Ga", 0.9797, 0.4869, 0.0013], ["Ga", 0.1606, 0.825, 0.9983], ["Ga", 0.0046, 0.0071, 0.9964], ["Ga", 0.1686, 0.3395, 0.9982], ["Ga", 0.3325, 0.6677, 0.9981], ["Ga", 0.3399, 0.1631, 0.9972], ["Ga", 0.5097, 0.498, 0.9993], ["Ga", 0.6669, 0.8321, 0.9991], ["Ga", 0.5099, 0.0071, 0.0002], ["Ga", 0.6896, 0.3402, 0.0007], ["Ga", 0.8333, 0.6741, 0.0086], ["Ga", 0.8366, 0.1688, 0.0091], ["N", 0.1576, 0.6556, 0.0112], ["N", 0.3321, 0.9933, 0.0112], ["N", 0.1732, 0.1713, 0.0105], ["N", 0.3401, 0.5021, 0.011], ["N", 0.5011, 0.8346, 0.012], ["N", 0.51, 0.3286, 0.011], ["N", 0.6652, 0.6696, 0.0144], ["N", 0.8361, 0.9999, 0.0122], ["N", 0.6716, 0.1708, 0.0153], ["N", 0.8337, 0.5103, 0.0165], ["N", 0.0027, 0.8414, 0.0122], ["N", 0.0035, 0.3355, 0.0143], ["Ga", 0.1664, 0.6658, 0.0508], ["Ga", 0.3331, 0.9996, 0.0506], ["Ga", 0.1683, 0.1678, 0.0501], ["Ga", 0.3343, 0.5007, 0.0505], ["Ga", 0.4997, 0.8332, 0.051], ["Ga", 0.5006, 0.3321, 0.0507], ["Ga", 0.664, 0.6665, 0.0529], ["Ga", 0.8338, 0.9971, 0.0521], ["Ga", 0.6648, 0.1667, 0.0536], ["Ga", 0.8332, 0.4997, 0.0542], ["Ga", 0.0034, 0.837, 0.052], ["Ga", 0.0034, 0.3358, 0.0531], ["N", 0.0, 0.5, 0.0643], ["N", 0.1667, 0.8333, 0.0643], ["N", 0.0, 0.0, 0.0643], ["N", 0.1667, 0.3333, 0.0643], ["N", 0.3333, 0.6667, 0.0643], ["N", 0.3333, 0.1667, 0.0643], ["N", 0.5, 0.5, 0.0643], ["N", 0.6667, 0.8333, 0.0643], ["N", 0.5, 0.0, 0.0643], ["N", 0.6667, 0.3333, 0.0643], ["N", 0.8333, 0.6667, 0.0643], ["N", 0.8333, 0.1667, 0.0643], ["Ga", 0.0, 0.5, 0.1031], ["Ga", 0.1667, 0.8333, 0.1031], ["Ga", 0.0, 0.0, 0.1031], ["Ga", 0.1667, 0.3333, 0.1031], ["Ga", 0.3333, 0.6667, 0.1031], ["Ga", 0.3333, 0.1667, 0.1031], ["Ga", 0.5, 0.5, 0.1031], ["Ga", 0.6667, 0.8333, 0.1031], ["Ga", 0.5, 0.0, 0.1031], ["Ga", 0.6667, 0.3333, 0.1031], ["Ga", 0.8333, 0.6667, 0.1031], ["Ga", 0.8333, 0.1667, 0.1031], ["N", 0.1667, 0.6667, 0.1158], ["N", 0.3333, 1.0, 0.1158], ["N", 0.1667, 0.1667, 0.1158], ["N", 0.3333, 0.5, 0.1158], ["N", 0.5, 0.8333, 0.1158], ["N", 0.5, 0.3333, 0.1158], ["N", 0.6667, 0.6667, 0.1158], ["N", 0.8333, 1.0, 0.1158], ["N", 0.6667, 0.1667, 0.1158], ["N", 0.8333, 0.5, 0.1158], ["N", 0.0, 0.8333, 0.1158], ["N", 1.0, 0.3333, 0.1158], ["Ga", 0.1667, 0.6667, 0.1547], ["Ga", 0.3333, 1.0, 0.1547], ["Ga", 0.1667, 0.1667, 0.1547], ["Ga", 0.3333, 0.5, 0.1547], ["Ga", 0.5, 0.8333, 0.1547], ["Ga", 0.5, 0.3333, 0.1547], ["Ga", 0.6667, 0.6667, 0.1547], ["Ga", 0.8333, 1.0, 0.1547], ["Ga", 0.6667, 0.1667, 0.1547], ["Ga", 0.8333, 0.5, 0.1547], ["Ga", 0.0, 0.8333, 0.1547], ["Ga", 1.0, 0.3333, 0.1547], ["N", 0.0, 0.5, 0.1674], ["N", 0.1667, 0.8333, 0.1674], ["N", 0.0, 0.0, 0.1674], ["N", 0.1667, 0.3333, 0.1674], ["N", 0.3333, 0.6667, 0.1674], ["N", 0.3333, 0.1667, 0.1674], ["N", 0.5, 0.5, 0.1674], ["N", 0.6667, 0.8333, 0.1674], ["N", 0.5, 0.0, 0.1674], ["N", 0.6667, 0.3333, 0.1674], ["N", 0.8333, 0.6667, 0.1674], ["N", 0.8333, 0.1667, 0.1674], ["Ga", 0.0, 0.5, 0.2063], ["Ga", 0.1667, 0.8333, 0.2063], ["Ga", 0.0, 0.0, 0.2063], ["Ga", 0.1667, 0.3333, 0.2063], ["Ga", 0.3333, 0.6667, 0.2063], ["Ga", 0.3333, 0.1667, 0.2063], ["Ga", 0.5, 0.5, 0.2063], ["Ga", 0.6667, 0.8333, 0.2063], ["Ga", 0.5, 0.0, 0.2063], ["Ga", 0.6667, 0.3333, 0.2063], ["Ga", 0.8333, 0.6667, 0.2063], ["Ga", 0.8333, 0.1667, 0.2063], ["N", 0.1667, 0.6667, 0.219], ["N", 0.3333, 1.0, 0.219], ["N", 0.1667, 0.1667, 0.219], ["N", 0.3333, 0.5, 0.219], ["N", 0.5, 0.8333, 0.219], ["N", 0.5, 0.3333, 0.219], ["N", 0.6667, 0.6667, 0.219], ["N", 0.8333, 1.0, 0.219], ["N", 0.6667, 0.1667, 0.219], ["N", 0.8333, 0.5, 0.219], ["N", 0.0, 0.8333, 0.219], ["N", 1.0, 0.3333, 0.219], ["H", 0.3333, 1.0, 0.2392], ["H", 0.1667, 0.1667, 0.2392], ["H", 0.3333, 0.5, 0.2392], ["H", 0.5, 0.8333, 0.2392], ["H", 0.6667, 0.6667, 0.2392], ["H", 0.6667, 0.1667, 0.2392], ["H", 0.8333, 0.5, 0.2392], ["H", 0.0, 0.8333, 0.2392], ["H", 1.0, 0.3333, 0.2392], ["La", 0.2556, 0.9938, 0.8744], ["O", 0.885, 0.241, 0.5907], ["O", 0.5857, 0.7093, 0.8855], ["Ba", 0.9763, 0.8187, 0.9288], ["La", 0.1074, 0.9122, 0.6152], ["Ba", 0.2554, 0.3781, 0.6175], ["La", 0.4661, 0.3287, 0.8218], ["O", 0.3889, 0.6214, 0.653], ["O", 0.31, 0.082, 0.8297], ["O", 0.3031, 0.3992, 0.8369], ["O", 0.4425, 0.0171, 0.762], ["O", 0.4699, 0.0836, 0.8984], ["O", 0.9948, 0.863, 0.7674], ["O", 0.8444, 0.5141, 0.8965], ["O", 0.489, 0.4811, 0.5947], ["O", 0.032, 0.5646, 0.7801], ["La", 0.9539, 0.4724, 0.6112], ["Ba", 0.3221, 0.4691, 0.7393], ["O", 0.0021, 0.0185, 0.9602], ["O", 0.6848, 0.8256, 0.9633], ["O", 0.5234, 0.8686, 0.9228], ["Ba", 0.6153, 0.8517, 0.6807], ["O", 0.632, 0.2269, 0.8285], ["Ba", 0.9943, 0.1925, 0.6754], ["O", 0.326, 0.3156, 0.7808], ["Ba", 0.4955, 0.2627, 0.7496], ["La", 0.7571, 0.392, 0.683], ["O", 0.887, 0.5783, 0.7113], ["Ba", 0.5186, 0.1774, 0.6212], ["O", 0.1361, 0.9153, 0.7108], ["La", 0.9229, 0.7973, 0.6864], ["O", 0.2735, 0.2988, 0.6977], ["La", 0.1071, 0.6328, 0.869], ["O", 0.3444, 0.8269, 0.8557], ["Ba", 0.3148, 0.0798, 0.6812], ["La", 0.1469, 0.3399, 0.8008], ["O", 0.5635, 0.3851, 0.6531], ["O", 0.2135, 0.6092, 0.7214], ["La", 0.361, 0.9262, 0.9399], ["O", 0.9351, 0.416, 0.8471], ["O", 0.3159, 0.8865, 0.6456], ["Ba", 0.5867, 0.3434, 0.9355], ["O", 0.0534, 0.4006, 0.6413], ["La", 0.8321, 0.4117, 0.8044], ["Ba", 0.0149, 0.2219, 0.8686], ["Ba", 0.6815, 0.1051, 0.7343], ["O", 0.8764, 0.294, 0.7028], ["O", 0.6444, 0.7971, 0.5961], ["Ba", 0.7664, 0.0617, 0.9421], ["O", 0.1766, 0.4829, 0.8927], ["O", 0.8478, 0.9415, 0.7067], ["O", 0.5635, 0.5144, 0.9648], ["O", 0.1806, 0.798, 0.9067], ["Ba", 0.0876, 0.5316, 0.938], ["O", 0.0597, 0.9724, 0.6556], ["O", 0.837, 0.3877, 0.9731], ["O", 0.8939, 0.6878, 0.594], ["O", 0.5528, 0.0002, 0.5937], ["La", 0.7134, 0.2982, 0.8724], ["O", 0.7394, 0.051, 0.6523], ["La", 0.9865, 0.4501, 0.7392], ["O", 0.0566, 0.2971, 0.7569], ["La", 0.7921, 0.0243, 0.6114], ["Ba", 0.7696, 0.6491, 0.8635], ["O", 0.2138, 0.8086, 0.5912], ["O", 0.5669, 0.5511, 0.7212], ["La", 0.393, 0.7832, 0.616], ["Ba", 0.4578, 0.9875, 0.8119], ["La", 0.5038, 0.6559, 0.9386], ["O", 0.3014, 0.1341, 0.5957], ["O", 0.1365, 0.3513, 0.9628], ["Ba", 0.1674, 0.6277, 0.6732], ["Ba", 0.0531, 0.0681, 0.7394], ["O", 0.5571, 0.4044, 0.8643], ["La", 0.6925, 0.59, 0.6209], ["O", 0.0094, 0.1454, 0.8204], ["O", 0.7682, 0.1223, 0.8874], ["La", 0.4763, 0.4915, 0.6796], ["La", 0.2015, 0.2141, 0.9375], ["O", 0.0368, 0.7935, 0.8553], ["O", 0.3341, 0.6848, 0.9616], ["O", 0.4025, 0.4056, 0.9187], ["La", 0.5506, 0.9107, 0.8806], ["O", 0.8944, 0.5603, 0.6465], ["O", 0.3478, 0.1542, 0.9604], ["La", 0.3898, 0.4878, 0.878], ["O", 0.5667, 0.2052, 0.7046], ["O", 0.1182, 0.0722, 0.8997], ["Ba", 0.1967, 0.8117, 0.7496], ["O", 0.7046, 0.7021, 0.6617], ["O", 0.1322, 0.7979, 0.9625], ["Ba", 0.7817, 0.6371, 0.7555], ["O", 0.2502, 0.573, 0.5905], ["O", 0.9903, 0.0138, 0.5941], ["O", 0.7086, 0.3774, 0.5949], ["O", 0.5623, 0.0611, 0.9657], ["Ba", 0.052, 0.9431, 0.8139], ["O", 0.6955, 0.5137, 0.8042], ["O", 0.7502, 0.3242, 0.7605]]}, "structure_after_r2scan": {"lattice_angstrom": [[9.567, 5.524, 0.0], [-9.567, 5.524, 0.0], [0.0, 0.0, 50.369]], "sites_fractional": [["Ga", 0.0043, 0.5025, 0.5476], ["Ga", 0.1736, 0.8307, 0.5567], ["Ga", 0.9983, 0.0034, 0.5576], ["Ga", 0.1704, 0.3337, 0.5482], ["Ga", 0.3231, 0.6503, 0.5575], ["Ga", 0.3342, 0.1616, 0.5609], ["Ga", 0.5023, 0.4958, 0.5584], ["Ga", 0.6609, 0.822, 0.5598], ["Ga", 0.5042, 0.9965, 0.559], ["Ga", 0.6677, 0.3342, 0.5592], ["Ga", 0.8449, 0.6729, 0.5595], ["Ga", 0.8341, 0.1724, 0.5577], ["N", 0.1703, 0.6664, 0.5417], ["N", 0.3389, 0.0003, 0.5451], ["N", 0.1695, 0.1656, 0.5442], ["N", 0.3391, 0.4975, 0.5425], ["N", 0.4942, 0.8224, 0.5458], ["N", 0.499, 0.3277, 0.5454], ["N", 0.6724, 0.663, 0.5454], ["N", 0.8274, 0.9989, 0.5455], ["N", 0.6673, 0.1681, 0.5449], ["N", 0.8356, 0.5013, 0.5443], ["N", 0.0072, 0.8391, 0.5449], ["N", 0.0022, 0.333, 0.5423], ["Ga", 0.1699, 0.6698, 0.5038], ["Ga", 0.3353, 0.0011, 0.5065], ["Ga", 0.1677, 0.1632, 0.5051], ["Ga", 0.3372, 0.5027, 0.5043], ["Ga", 0.5001, 0.8327, 0.5068], ["Ga", 0.4991, 0.3319, 0.5068], ["Ga", 0.6676, 0.6667, 0.5067], ["Ga", 0.8314, 0.9988, 0.5066], ["Ga", 0.6656, 0.1667, 0.5064], ["Ga", 0.8298, 0.5003, 0.5051], ["Ga", 0.0006, 0.8336, 0.5063], ["Ga", 0.9982, 0.331, 0.5033], ["N", 0.0, 0.5, 0.4928], ["N", 0.1667, 0.8333, 0.4928], ["N", 0.0, 0.0, 0.4928], ["N", 0.1667, 0.3333, 0.4928], ["N", 0.3333, 0.6667, 0.4928], ["N", 0.3333, 0.1667, 0.4928], ["N", 0.5, 0.5, 0.4928], ["N", 0.6667, 0.8333, 0.4928], ["N", 0.5, 0.0, 0.4928], ["N", 0.6667, 0.3333, 0.4928], ["N", 0.8333, 0.6667, 0.4928], ["N", 0.8333, 0.1667, 0.4928], ["Ga", 0.0, 0.5, 0.4539], ["Ga", 0.1667, 0.8333, 0.4539], ["Ga", 0.0, 0.0, 0.4539], ["Ga", 0.1667, 0.3333, 0.4539], ["Ga", 0.3333, 0.6667, 0.4539], ["Ga", 0.3333, 0.1667, 0.4539], ["Ga", 0.5, 0.5, 0.4539], ["Ga", 0.6667, 0.8333, 0.4539], ["Ga", 0.5, 0.0, 0.4539], ["Ga", 0.6667, 0.3333, 0.4539], ["Ga", 0.8333, 0.6667, 0.4539], ["Ga", 0.8333, 0.1667, 0.4539], ["N", 0.1667, 0.6667, 0.4412], ["N", 0.3333, 1.0, 0.4412], ["N", 0.1667, 0.1667, 0.4412], ["N", 0.3333, 0.5, 0.4412], ["N", 0.5, 0.8333, 0.4412], ["N", 0.5, 0.3333, 0.4412], ["N", 0.6667, 0.6667, 0.4412], ["N", 0.8333, 1.0, 0.4412], ["N", 0.6667, 0.1667, 0.4412], ["N", 0.8333, 0.5, 0.4412], ["N", 0.0, 0.8333, 0.4412], ["N", 1.0, 0.3333, 0.4412], ["Ga", 0.1667, 0.6667, 0.4024], ["Ga", 0.3333, 1.0, 0.4024], ["Ga", 0.1667, 0.1667, 0.4024], ["Ga", 0.3333, 0.5, 0.4024], ["Ga", 0.5, 0.8333, 0.4024], ["Ga", 0.5, 0.3333, 0.4024], ["Ga", 0.6667, 0.6667, 0.4024], ["Ga", 0.8333, 1.0, 0.4024], ["Ga", 0.6667, 0.1667, 0.4024], ["Ga", 0.8333, 0.5, 0.4024], ["Ga", 0.0, 0.8333, 0.4024], ["Ga", 1.0, 0.3333, 0.4024], ["N", 0.0, 0.5, 0.3896], ["N", 0.1667, 0.8333, 0.3896], ["N", 0.0, 0.0, 0.3896], ["N", 0.1667, 0.3333, 0.3896], ["N", 0.3333, 0.6667, 0.3896], ["N", 0.3333, 0.1667, 0.3896], ["N", 0.5, 0.5, 0.3896], ["N", 0.6667, 0.8333, 0.3896], ["N", 0.5, 0.0, 0.3896], ["N", 0.6667, 0.3333, 0.3896], ["N", 0.8333, 0.6667, 0.3896], ["N", 0.8333, 0.1667, 0.3896], ["Ga", 0.0, 0.5, 0.3508], ["Ga", 0.1667, 0.8333, 0.3508], ["Ga", 0.0, 0.0, 0.3508], ["Ga", 0.1667, 0.3333, 0.3508], ["Ga", 0.3333, 0.6667, 0.3508], ["Ga", 0.3333, 0.1667, 0.3508], ["Ga", 0.5, 0.5, 0.3508], ["Ga", 0.6667, 0.8333, 0.3508], ["Ga", 0.5, 0.0, 0.3508], ["Ga", 0.6667, 0.3333, 0.3508], ["Ga", 0.8333, 0.6667, 0.3508], ["Ga", 0.8333, 0.1667, 0.3508], ["N", 0.1667, 0.6667, 0.3381], ["N", 0.3333, 1.0, 0.3381], ["N", 0.1667, 0.1667, 0.3381], ["N", 0.3333, 0.5, 0.3381], ["N", 0.5, 0.8333, 0.3381], ["N", 0.5, 0.3333, 0.3381], ["N", 0.6667, 0.6667, 0.3381], ["N", 0.8333, 1.0, 0.3381], ["N", 0.6667, 0.1667, 0.3381], ["N", 0.8333, 0.5, 0.3381], ["N", 0.0, 0.8333, 0.3381], ["N", 1.0, 0.3333, 0.3381], ["H", 0.3333, 1.0, 0.3178], ["H", 0.1667, 0.1667, 0.3178], ["H", 0.3333, 0.5, 0.3178], ["H", 0.5, 0.8333, 0.3178], ["H", 0.6667, 0.6667, 0.3178], ["H", 0.6667, 0.1667, 0.3178], ["H", 0.8333, 0.5, 0.3178], ["H", 0.0, 0.8333, 0.3178], ["H", 1.0, 0.3333, 0.3178], ["Ga", 0.9784, 0.4855, 0.0016], ["Ga", 0.155, 0.8234, 0.9982], ["Ga", 0.9999, 0.0057, 0.9968], ["Ga", 0.1641, 0.3382, 0.9985], ["Ga", 0.3286, 0.6666, 0.9981], ["Ga", 0.3339, 0.1622, 0.9969], ["Ga", 0.5082, 0.4998, 0.9987], ["Ga", 0.6645, 0.8343, 0.9983], ["Ga", 0.5037, 0.0055, 0.9996], ["Ga", 0.6848, 0.3366, 0.9999], ["Ga", 0.8301, 0.673, 0.0075], ["Ga", 0.8347, 0.1729, 0.0066], ["N", 0.1553, 0.6558, 0.0116], ["N", 0.3273, 0.9927, 0.0113], ["N", 0.1693, 0.1706, 0.0109], ["N", 0.3377, 0.5014, 0.011], ["N", 0.4975, 0.8341, 0.0119], ["N", 0.5066, 0.3287, 0.0106], ["N", 0.6637, 0.6715, 0.014], ["N", 0.8325, 0.0023, 0.012], ["N", 0.6671, 0.1679, 0.015], ["N", 0.83, 0.5088, 0.0158], ["N", 0.9987, 0.8402, 0.0126], ["N", 0.0015, 0.3354, 0.0151], ["Ga", 0.1659, 0.6656, 0.0507], ["Ga", 0.3325, 0.9994, 0.0503], ["Ga", 0.1677, 0.1676, 0.05], ["Ga", 0.334, 0.5004, 0.0502], ["Ga", 0.4994, 0.8334, 0.0506], ["Ga", 0.5004, 0.332, 0.0502], ["Ga", 0.6641, 0.6671, 0.0524], ["Ga", 0.8334, 0.9985, 0.0514], ["Ga", 0.665, 0.1663, 0.053], ["Ga", 0.8329, 0.4998, 0.0536], ["Ga", 0.0025, 0.8366, 0.0517], ["Ga", 0.0023, 0.3347, 0.053], ["N", 0.0, 0.5, 0.0643], ["N", 0.1667, 0.8333, 0.0643], ["N", 0.0, 0.0, 0.0643], ["N", 0.1667, 0.3333, 0.0643], ["N", 0.3333, 0.6667, 0.0643], ["N", 0.3333, 0.1667, 0.0643], ["N", 0.5, 0.5, 0.0643], ["N", 0.6667, 0.8333, 0.0643], ["N", 0.5, 0.0, 0.0643], ["N", 0.6667, 0.3333, 0.0643], ["N", 0.8333, 0.6667, 0.0643], ["N", 0.8333, 0.1667, 0.0643], ["Ga", 0.0, 0.5, 0.1031], ["Ga", 0.1667, 0.8333, 0.1031], ["Ga", 0.0, 0.0, 0.1031], ["Ga", 0.1667, 0.3333, 0.1031], ["Ga", 0.3333, 0.6667, 0.1031], ["Ga", 0.3333, 0.1667, 0.1031], ["Ga", 0.5, 0.5, 0.1031], ["Ga", 0.6667, 0.8333, 0.1031], ["Ga", 0.5, 0.0, 0.1031], ["Ga", 0.6667, 0.3333, 0.1031], ["Ga", 0.8333, 0.6667, 0.1031], ["Ga", 0.8333, 0.1667, 0.1031], ["N", 0.1667, 0.6667, 0.1158], ["N", 0.3333, 1.0, 0.1158], ["N", 0.1667, 0.1667, 0.1158], ["N", 0.3333, 0.5, 0.1158], ["N", 0.5, 0.8333, 0.1158], ["N", 0.5, 0.3333, 0.1158], ["N", 0.6667, 0.6667, 0.1158], ["N", 0.8333, 1.0, 0.1158], ["N", 0.6667, 0.1667, 0.1158], ["N", 0.8333, 0.5, 0.1158], ["N", 0.0, 0.8333, 0.1158], ["N", 1.0, 0.3333, 0.1158], ["Ga", 0.1667, 0.6667, 0.1547], ["Ga", 0.3333, 1.0, 0.1547], ["Ga", 0.1667, 0.1667, 0.1547], ["Ga", 0.3333, 0.5, 0.1547], ["Ga", 0.5, 0.8333, 0.1547], ["Ga", 0.5, 0.3333, 0.1547], ["Ga", 0.6667, 0.6667, 0.1547], ["Ga", 0.8333, 1.0, 0.1547], ["Ga", 0.6667, 0.1667, 0.1547], ["Ga", 0.8333, 0.5, 0.1547], ["Ga", 0.0, 0.8333, 0.1547], ["Ga", 1.0, 0.3333, 0.1547], ["N", 0.0, 0.5, 0.1674], ["N", 0.1667, 0.8333, 0.1674], ["N", 0.0, 0.0, 0.1674], ["N", 0.1667, 0.3333, 0.1674], ["N", 0.3333, 0.6667, 0.1674], ["N", 0.3333, 0.1667, 0.1674], ["N", 0.5, 0.5, 0.1674], ["N", 0.6667, 0.8333, 0.1674], ["N", 0.5, 0.0, 0.1674], ["N", 0.6667, 0.3333, 0.1674], ["N", 0.8333, 0.6667, 0.1674], ["N", 0.8333, 0.1667, 0.1674], ["Ga", 0.0, 0.5, 0.2063], ["Ga", 0.1667, 0.8333, 0.2063], ["Ga", 0.0, 0.0, 0.2063], ["Ga", 0.1667, 0.3333, 0.2063], ["Ga", 0.3333, 0.6667, 0.2063], ["Ga", 0.3333, 0.1667, 0.2063], ["Ga", 0.5, 0.5, 0.2063], ["Ga", 0.6667, 0.8333, 0.2063], ["Ga", 0.5, 0.0, 0.2063], ["Ga", 0.6667, 0.3333, 0.2063], ["Ga", 0.8333, 0.6667, 0.2063], ["Ga", 0.8333, 0.1667, 0.2063], ["N", 0.1667, 0.6667, 0.219], ["N", 0.3333, 1.0, 0.219], ["N", 0.1667, 0.1667, 0.219], ["N", 0.3333, 0.5, 0.219], ["N", 0.5, 0.8333, 0.219], ["N", 0.5, 0.3333, 0.219], ["N", 0.6667, 0.6667, 0.219], ["N", 0.8333, 1.0, 0.219], ["N", 0.6667, 0.1667, 0.219], ["N", 0.8333, 0.5, 0.219], ["N", 0.0, 0.8333, 0.219], ["N", 1.0, 0.3333, 0.219], ["H", 0.3333, 1.0, 0.2392], ["H", 0.1667, 0.1667, 0.2392], ["H", 0.3333, 0.5, 0.2392], ["H", 0.5, 0.8333, 0.2392], ["H", 0.6667, 0.6667, 0.2392], ["H", 0.6667, 0.1667, 0.2392], ["H", 0.8333, 0.5, 0.2392], ["H", 0.0, 0.8333, 0.2392], ["H", 1.0, 0.3333, 0.2392], ["La", 0.2196, 0.9855, 0.8735], ["O", 0.8698, 0.2245, 0.5926], ["O", 0.5398, 0.6916, 0.8847], ["Ba", 0.9483, 0.808, 0.928], ["La", 0.1064, 0.9209, 0.6162], ["Ba", 0.2476, 0.3584, 0.6165], ["La", 0.4154, 0.3153, 0.821], ["O", 0.3768, 0.6703, 0.6568], ["O", 0.2583, 0.0681, 0.828], ["O", 0.2475, 0.3777, 0.8369], ["O", 0.4186, 0.0206, 0.7607], ["O", 0.4324, 0.0701, 0.8981], ["O", 0.9625, 0.8423, 0.77], ["O", 0.7819, 0.496, 0.8985], ["O", 0.4798, 0.4855, 0.5938], ["O", 0.0107, 0.4975, 0.7877], ["La", 0.9314, 0.4583, 0.6124], ["Ba", 0.2941, 0.4725, 0.7359], ["O", 0.991, 0.0098, 0.961], ["O", 0.6741, 0.8313, 0.9624], ["O", 0.4991, 0.8646, 0.9219], ["Ba", 0.5812, 0.8809, 0.6812], ["O", 0.5821, 0.2072, 0.828], ["Ba", 0.97, 0.2215, 0.6786], ["O", 0.3058, 0.3366, 0.779], ["Ba", 0.441, 0.2534, 0.7463], ["La", 0.7135, 0.4256, 0.6892], ["O", 0.8896, 0.6271, 0.7129], ["Ba", 0.5375, 0.1771, 0.6267], ["O", 0.1157, 0.9736, 0.7128], ["La", 0.8948, 0.8303, 0.6881], ["O", 0.24, 0.3289, 0.692], ["La", 0.0664, 0.6237, 0.8686], ["O", 0.3024, 0.8159, 0.8549], ["Ba", 0.2843, 0.1175, 0.6783], ["La", 0.1099, 0.3497, 0.7975], ["O", 0.5003, 0.3864, 0.6504], ["O", 0.1909, 0.6259, 0.7227], ["La", 0.3387, 0.925, 0.9389], ["O", 0.8788, 0.4041, 0.8491], ["O", 0.2661, 0.8901, 0.6455], ["Ba", 0.5613, 0.3472, 0.933], ["O", 0.0556, 0.4119, 0.6412], ["La", 0.7821, 0.3909, 0.8058], ["Ba", 0.9687, 0.2205, 0.8636], ["Ba", 0.6575, 0.1273, 0.7338], ["O", 0.8498, 0.3338, 0.7036], ["O", 0.66, 0.8042, 0.596], ["Ba", 0.7413, 0.0622, 0.939], ["O", 0.13, 0.4678, 0.8916], ["O", 0.8065, 0.9574, 0.7094], ["O", 0.5684, 0.5236, 0.9645], ["O", 0.1496, 0.785, 0.9068], ["Ba", 0.0739, 0.5281, 0.9382], ["O", 0.0115, 0.9872, 0.653], ["O", 0.8349, 0.3716, 0.9742], ["O", 0.8826, 0.6825, 0.5952], ["O", 0.5271, 0.9902, 0.5948], ["La", 0.6591, 0.2796, 0.8726], ["O", 0.7065, 0.0643, 0.6505], ["La", 0.9657, 0.4702, 0.7411], ["O", 0.0401, 0.311, 0.7499], ["La", 0.8024, 0.0153, 0.6155], ["Ba", 0.7206, 0.6247, 0.8613], ["O", 0.1886, 0.7984, 0.5915], ["O", 0.5512, 0.507, 0.7177], ["La", 0.3628, 0.7831, 0.6173], ["Ba", 0.4065, 0.9708, 0.8103], ["La", 0.4911, 0.6569, 0.9376], ["O", 0.3066, 0.1369, 0.5968], ["O", 0.1185, 0.3437, 0.9638], ["Ba", 0.1286, 0.6284, 0.6744], ["Ba", 0.996, 0.0604, 0.7456], ["O", 0.4946, 0.3762, 0.8647], ["La", 0.6761, 0.5844, 0.6211], ["O", 0.9522, 0.1421, 0.8132], ["O", 0.7259, 0.1083, 0.886], ["La", 0.4518, 0.5184, 0.6772], ["La", 0.1754, 0.2038, 0.9374], ["O", 0.9945, 0.7854, 0.8576], ["O", 0.3213, 0.6775, 0.9619], ["O", 0.3717, 0.4104, 0.9206], ["La", 0.5121, 0.895, 0.8789], ["O", 0.8323, 0.5095, 0.6467], ["O", 0.3301, 0.1519, 0.9604], ["La", 0.3424, 0.4697, 0.8779], ["O", 0.5296, 0.1989, 0.7017], ["O", 0.0895, 0.0636, 0.9], ["Ba", 0.1691, 0.8348, 0.7448], ["O", 0.6848, 0.7079, 0.6623], ["O", 0.1148, 0.7888, 0.963], ["Ba", 0.7366, 0.621, 0.7573], ["O", 0.2521, 0.5752, 0.5905], ["O", 0.0025, 0.0314, 0.5932], ["O", 0.6927, 0.3681, 0.5948], ["O", 0.5448, 0.0604, 0.9651], ["Ba", 0.998, 0.9331, 0.8157], ["O", 0.6655, 0.5129, 0.8103], ["O", 0.7171, 0.3607, 0.7581]]}, "definitions": "The barrier for holes is the channel's valence edge less the insulator's, and that for electrons is the insulator's conduction edge less the channel's. By our own rule, the glass's valence edge passes over one filled level for every 20 anions, which in oxides usually puts it 0.2 to 0.7 eV under the highest, and with nitrogen can put it further. Its conduction edge passes over up to as many empty levels that are spread over fewer than ten atoms.", "run_times": ["r²SCAN and HSE06 on the channel's crystal (4 atoms): 11 s on 16 vCPUs (Intel Xeon).", "melt, quench and vibrations of the glass with PET-MAD, 6 runs (90 atoms): 2,168 to 2,321 s each on 4 vCPUs (AMD EPYC).", "r²SCAN relaxation of the glass in the DFT code, 6 runs (90 atoms): 273 to 904 s each on 16 vCPUs (AMD EPYC, Intel Xeon).", "levels of the glass in the DFT code, once with HSE06 and twice with dielectric-dependent PBE0, 6 runs (90 atoms): 292 to 607 s each on 16 vCPUs (AMD EPYC, Intel Xeon).", "melt and quench of the insulator on the channel with PET-MAD, 10 runs (267 atoms): 807 to 1,455 s each on 16 vCPUs (AMD EPYC).", "r²SCAN relaxation of the stack in the DFT code, 10 runs (357 atoms): 957 to 1,558 s each on 16 vCPUs (Intel Xeon)."]}